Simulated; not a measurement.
{"formula": "Co2Ni", "space_group": "I4_1/amd", "property": "band gap", "method": {"name": "HSE06, without phonons or spin–orbit coupling", "program": "dft", "known_error": "In our tests HSE06 closed several narrow gaps, of up to 0.3 eV, and an optical one of 0.75 eV. A zero can also be false where the real crystal has a lower symmetry."}, "notes": ["The remaining notes are on the crystal's structure and ground state.", "r²SCAN puts the magnetic metals Cr, Fe and Co too low in energy beside many of their compounds, so one that has been made can seem unstable, most of all where that element is among its competing phases.", "r²SCAN can give a metal moments that are too large, or that the real one lacks, and can choose the wrong order."], "values": {"band_gap_eV": 0.0}, "structure": {"origin_choice": 2, "cell": {"a": 3.526, "c": 20.575}, "sites": [["Co", "8e", 0, 0.25, 0.1245], ["Co", "8e", 0, 0.25, 0.2922], ["Ni", "8e", 0, 0.25, 0.791]], "relaxed_in": "r²SCAN", "starting_structure": "a calculated one from the Alexandria database"}, "ground_state": {"method": "r²SCAN", "program": "dft", "energy_above_hull_meV_per_atom": 17, "band_gap_eV": 0.0, "magnetic_order": "ferromagnetic"}, "notes_on_the_results": {"notes": ["Neither spin has a gap at the Fermi level in HSE06."]}, "run_times": {"this_property": ["HSE06 single point with band energies (12 atoms, 144 k-points, bands at 9 k-points, spin-polarised): 77 s on 16 vCPUs (AMD EPYC).", "HSE06 single point (12 atoms, 144 k-points, spin-polarised): 84 s on 16 vCPUs (AMD EPYC).", "Together these used 43 vCPU-minutes."]}}